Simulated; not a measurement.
{"formula": "WFe2", "space_group": "P6_3/mmc", "property": "orbital make-up of the electronic states", "method": {"name": "r²SCAN, with Löwdin's projections of the states", "program": "our DFT code", "known_error": "In our tests on 61 crystals, our DFT code and VASP agreed within 0.05 eV on a centre and 1 point on a share nine times in ten, but another choice of orbitals often changes a share by 10 to 60% of itself, and typically moves a centre by 0.1 eV, or by 0.3 for an early metal's d and 0.7 for a metal's p."}, "notes": ["Our DFT code projects the states on free atoms' orbitals, made orthogonal by Löwdin's method, and our own script averages over energy, so counts and shares are approximate.", "A shell's centre is the mean energy of the middle 80% of its filled states, over all its element's atoms, and its marks are the means around their 10% and 90% points. Its count includes its share of the bonds, so a formally empty shell has one too.", "Energies are from the Fermi level, and states are counted down to −12 eV, or −17 for W 5d. A shell may have gaps between its marks, so its centre is a mean and needn't be a level. Weight in a distant band can pull a mark far out, and the centre too.", "Densities of states are of both spins, and are converged to about 5%, except beside narrow peaks and in dips. Those at the Fermi level are averaged over about 0.1 eV, so beside a steep edge they take in its tail.", "The rest of the states lies in shells that aren't named, such as most elements' outer s, or in no orbital, as between the atoms. Most metals' empty p shells aren't projected on, so their neighbours' counts and shares take in part of that weight.", "These states are calculated without spin–orbit coupling, which would split W 5d.", "The remaining notes are on the crystal's structure and ground state.", "r²SCAN puts the magnetic metals Cr, Fe and Co too low in energy beside many of their compounds, so one that has been made can seem unstable, most of all where that element is among its competing phases.", "r²SCAN can give a metal moments that are too large, or that the real one lacks, and can choose the wrong order."], "values": {"filled_shells": {"W 5d": {"electrons_per_atom": 5.1, "centre_eV": -2.66, "lower_mark_eV": -5.1, "upper_mark_eV": -0.7}, "Fe 3d": {"electrons_per_atom": 6.7, "centre_eV": -2.85, "lower_mark_eV": -4.9, "upper_mark_eV": -1.0}}, "states_at_the_fermi_level_per_eV_per_atom": 0.66, "mean_states_per_eV_per_atom_in_ranges_from_the_fermi_level": {"−1.5 to 0 eV": 0.99, "−0.3 to 0 eV": 0.59, "0 to 0.3 eV": 0.82, "0 to 1.5 eV": 0.76}, "shares_at_the_fermi_level_percent": {"Fe 3d": 57, "W 5d": 35, "the rest": 9}, "states_at_the_fermi_level_per_eV_per_atom_of_its_element": {"W 5d": 0.69, "Fe 3d": 0.57}}, "structure": {"cell": {"a": 4.785, "c": 7.806}, "sites": [["W", "4f", "1/3", "2/3", 0.06], ["Fe", "2a", 0, 0, 0], ["Fe", "6h", 0.8301, 0.6602, 0.25]], "relaxed_in": "r²SCAN", "starting_structure": "a calculated one from the Materials Project"}, "ground_state": {"method": "r²SCAN", "program": "our DFT code", "energy_above_hull_meV_per_atom": 133, "magnetic_order": "ferromagnetic"}, "notes_on_the_results": {"notes": ["Within 1.5 eV of the Fermi level the density of states, per eV and atom and averaged over about 0.1 eV, is highest (1.91) at the lower end of that range. Within 1.5 eV of the Fermi level it is lowest (0.38) at +1.30 eV."]}, "run_times": {"this_property": ["Our DFT code, r²SCAN single point with density of states (12 atoms, 405 k-points, 2,304-point k-mesh for the density of states, spin-polarised): 30 s on 16 vCPUs (AMD EPYC)."]}}